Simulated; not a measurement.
{"material": "Fe(110) on SiO₂(001) (α-cristobalite structure)", "family": "metal films on oxides and halides", "design": {"metal": "Fe(110)", "substrate": "cristobalite-SiO2(001)"}, "interface": "Fe(110) on SiO₂(001) (α-cristobalite structure)", "metal_structure": "bcc", "model": "A clean film on a clean face, at 0 K. It is strained to a common cell with at least six of its atoms to a layer, and never to a smaller one or a multiple of that, even where the two lattices match, so it usually meets the face at many different sites. The work of adhesion is the work to part them, or twice the metal's surface energy if that is less. The contact angle follows from it by the Young–Dupré equation.", "method": "r²SCAN+rVV10 with PAW at 450 eV, in the DFT code. The learned potential PET-MAD searched for the face's reconstruction and the film's placing, and DFT relaxed the lowest that it found, with the ceramic's lower half held and the film's outer layers rigid. There is no dipole correction. The ceramic's surface energy is that of the lowest reconstruction that PET-MAD found in short searches of the face's smallest cell and of larger ones, by r²SCAN+rVV10, with its own PAW datasets and a smooth cutoff centred on 540 eV. It was relaxed on the slab's top, and the underside's share was taken off, so that the value is for a slab with it on both faces. A longer search might lower it. Each material's crystal, the ceramic's surface energy, the metal's and an insulator's band edges were calculated once beforehand, and aren't among this design's timed runs. The crystals and edges are from the DFT code, and a surface energy whose method isn't given above is from the DFT code.", "check_against_measurements": {"summary": "The work of adhesion was compared with published wetting, mostly read at second hand (Harding 1970, Ogino 1973, Li 1992, Gladkikh 2015, and others). Nearly all is of liquid drops, whose works were divided by 0.78, the median ratio of the liquids' measured tensions to the calculated surface energies. On 46 pairs, changes were 0.73 J/m² off, against 0.84 for predicting none, but changes of substrate alone were no better than predicting none, and Fe, Co and Ni on silica came out about 1 J/m² too low. So the least change is supported only for a change of metal. A single contact angle, fitted to all pairs, does better, at 0.60. Pairs that reacted in the laboratory were left out, though some are allowed here, such as Ti on MgO. The angle was not scored, and the height and the barrier are unchecked. Three pairs that were found later, on Y₂O₃ and BaTiO₃, were missed by 0.4 to 0.6 J/m², and leave those figures nearly as they are. Only 16 of the listed crystals were compared, so the rest are unchecked, as are films of Sb, Bi and compounds.", "properties": {"work of adhesion": {"bar": "missed, with an error in a change of 0.73 J/m² where at most 0.45 was allowed, and 73% of signs right where 80% were needed", "least_change_taken_as_resolved": "0.8 J/m²"}}, "failed": {"a work of adhesion's change between two substrates": "an error in a change of 0.68 J/m², against a bar of 0.45 and 0.60 for predicting no change"}}, "warnings": ["PET-MAD has no spin and distorts iron films, so this placing is little better than random. A defect left in the film can lower the work by about 0.25 J/m².", "The pair was screened for reactions by a potential with no spin, which can miss this metal's."], "caution": "Some of these results are doubtful; see the notes after them.", "work_of_adhesion_J_per_m2": null, "work_to_part_J_per_m2": null, "work_to_part_before_sides_relax_J_per_m2": null, "work_to_part_by_PET_MAD_J_per_m2": null, "given_back_as_sides_relax_J_per_m2": null, "contact_angle_degrees": null, "metal_surface_energy_J_per_m2": 2.84, "ceramic_surface_energy_mean_of_both_faces_J_per_m2": 0.92, "first_layer_above_highest_ceramic_atom_angstrom": 1.63, "first_layer_to_nearest_ceramic_atom": {"Fe–O": {"least_angstrom": 1.96, "mean_angstrom": 2.34, "film_atoms": 12, "film_atoms_near_the_least": 8, "near_means_within_angstrom": 0.35}, "Fe–Si": {"least_angstrom": 2.28, "mean_angstrom": 2.69, "film_atoms": 12, "film_atoms_near_the_least": 4, "near_means_within_angstrom": 0.35}}, "in_the_top_angstrom_of_a_cell_of_the_bare_face": "2 O and 1 Si, for the reconstruction under the film", "area_angstrom2": 71.9, "film_principal_strains": [0.0505, -0.0096], "angle_as_laid_between_film_shortest_in_plane_bond_and_face_shortest_repeat_degrees": 0.0, "k_mesh": [5, 2, 1], "electron_barrier_with_HSE06_edges_eV": 3.15, "ceramic_HSE06_gap_on_its_mesh_eV": 7.63, "barrier_range_over_the_middle_atoms_eV": 0.25, "barrier_definition": "The bulk's HSE06 conduction edge, lined up on the electrostatic potential at the slab's middle atoms, less the slab's r²SCAN+rVV10 Fermi level. The range is the span of those atoms' line-ups. That span is between single sites of a thin, relaxed slab, and isn't the mean's error. In 173 test designs the innermost atoms alone moved the mean by at most about 0.25 eV.", "bulk_HSE06_and_r2SCAN_edges_seconds_on_16_CPUs": 22, "crystals": ["SiO₂ is indexed in P41212, with a = 4.897 Å, c = 6.746 Å, as DFT relaxed it. It started from the Crystallography Open Database's entry 9009686, which PET-MAD relaxed first."], "structure_relaxed_by_PET_MAD": {"cell_angstrom": [[4.897, 0.0, 0.0], [0.0, 14.691, 0.0], [0.0, 0.0, 30.595]], "elements": ["O", "O", "O", "Si", "Si", "Si", "O", "O", "O", "O", "O", "O", "Si", "Si", "Si", "O", "O", "O", "O", "O", "O", "Si", "Si", "Si", "O", "O", "O", "O", "O", "O", "Si", "Si", "Si", "O", "O", "O", "O", "O", "O", "Si", "Si", "Si", "O", "O", "O", "O", "O", "O", "Si", "Si", "Si", "O", "O", "O", "O", "O", "O", "Si", "Si", "Si", "O", "O", "O", "O", "O", "O", "Si", "Si", "Si", "O", "O", "O", "Fe", "Fe", "Fe", "Fe", "Fe", "Fe", "Fe", "Fe", "Fe", "Fe", "Fe", "Fe", "Fe", "Fe", "Fe", "Fe", "Fe", "Fe", "Fe", "Fe", "Fe", "Fe", "Fe", "Fe", "Fe", "Fe", "Fe", "Fe", "Fe", "Fe", "Fe", "Fe", "Fe", "Fe", "Fe", "Fe", "Fe", "Fe", "Fe", "Fe", "Fe", "Fe", "Fe", "Fe", "Fe", "Fe", "Fe", "Fe"], "positions_angstrom": [[1.147, 1.602, 5.5], [1.147, 6.499, 5.5], [1.147, 11.396, 5.5], [1.541, 2.886, 6.191], [1.541, 7.783, 6.191], [1.541, 12.68, 6.191], [3.012, 3.51, 6.319], [3.012, 8.407, 6.319], [3.012, 13.304, 6.319], [0.602, 3.776, 7.143], [0.602, 8.673, 7.143], [0.602, 13.57, 7.143], [3.949, 3.969, 7.555], [3.949, 8.866, 7.555], [3.949, 13.763, 7.555], [3.718, 0.605, 7.981], [3.718, 5.502, 7.981], [3.718, 10.399, 7.981], [3.603, 3.058, 8.854], [3.603, 7.955, 8.854], [3.603, 12.852, 8.854], [3.369, 1.516, 9.265], [3.369, 6.412, 9.265], [3.369, 11.31, 9.265], [1.819, 1.313, 9.672], [1.819, 6.21, 9.672], [1.819, 11.106, 9.672], [4.269, 1.137, 10.552], [4.269, 6.034, 10.552], [4.269, 10.931, 10.552], [0.919, 0.921, 10.955], [0.919, 5.818, 10.955], [0.919, 10.715, 10.955], [1.147, 4.272, 11.356], [1.147, 9.169, 11.356], [1.147, 14.066, 11.356], [1.345, 1.816, 12.228], [1.239, 6.723, 12.258], [1.275, 11.626, 12.248], [1.492, 3.365, 12.649], [1.452, 8.27, 12.663], [1.514, 13.171, 12.65], [3.002, 3.716, 13.097], [2.979, 8.44, 13.148], [3.045, 13.364, 13.127], [0.548, 3.574, 13.944], [0.527, 8.709, 13.912], [0.608, 13.614, 13.912], [3.938, 3.915, 14.389], [3.896, 8.834, 14.404], [3.974, 13.74, 14.388], [3.651, 0.546, 14.899], [3.973, 5.441, 14.91], [3.513, 10.325, 14.903], [3.374, 3.014, 15.613], [3.685, 7.895, 15.703], [3.775, 12.779, 15.671], [3.15, 1.496, 16.095], [3.55, 6.366, 16.152], [3.954, 11.256, 16.144], [1.628, 1.151, 16.52], [2.034, 6.022, 16.562], [2.988, 11.094, 17.461], [4.066, 1.288, 17.446], [4.512, 6.101, 17.463], [5.456, 10.809, 16.551], [0.726, 0.795, 17.842], [1.181, 5.647, 17.89], [1.471, 10.484, 17.864], [1.128, 3.982, 18.035], [1.856, 8.861, 18.037], [0.525, 13.828, 18.006], [5.496, 23.299, 19.434], [6.823, 20.984, 19.896], [3.242, 23.396, 19.381], [4.325, 21.154, 19.546], [4.756, 18.383, 19.419], [6.132, 16.066, 19.912], [6.732, 13.602, 19.376], [7.42, 18.522, 19.376], [3.645, 16.241, 19.521], [4.101, 13.543, 19.381], [5.42, 25.894, 19.791], [7.88, 26.077, 19.583], [6.89, 24.424, 21.172], [8.053, 22.23, 21.329], [4.44, 24.372, 21.204], [5.497, 22.132, 21.377], [6.115, 19.37, 21.226], [7.332, 17.313, 21.31], [7.846, 14.611, 21.182], [3.68, 19.517, 21.192], [4.754, 17.228, 21.362], [5.371, 14.457, 21.226], [6.57, 12.371, 21.294], [4.037, 12.362, 21.356], [5.832, 23.679, 23.077], [6.648, 21.23, 23.077], [3.384, 23.679, 23.077], [4.2, 21.23, 23.077], [5.016, 18.782, 23.077], [5.832, 16.333, 23.077], [6.648, 13.885, 23.077], [7.464, 18.782, 23.077], [3.384, 16.333, 23.077], [4.2, 13.885, 23.077], [5.016, 26.127, 23.077], [7.464, 26.127, 23.077], [6.648, 24.903, 25.095], [7.464, 22.454, 25.095], [4.2, 24.903, 25.095], [5.016, 22.454, 25.095], [5.832, 20.006, 25.095], [6.648, 17.558, 25.095], [7.464, 15.109, 25.095], [3.384, 20.006, 25.095], [4.2, 17.558, 25.095], [5.016, 15.109, 25.095], [5.832, 12.661, 25.095], [3.384, 12.661, 25.095]]}, "structure_relaxed_by_DFT": {"cell_angstrom": [[4.897, 0.0, 0.0], [0.0, 14.691, 0.0], [0.0, 0.0, 30.595]], "elements": ["O", "O", "O", "Si", "Si", "Si", "O", "O", "O", "O", "O", "O", "Si", "Si", "Si", "O", "O", "O", "O", "O", "O", "Si", "Si", "Si", "O", "O", "O", "O", "O", "O", "Si", "Si", "Si", "O", "O", "O", "O", "O", "O", "Si", "Si", "Si", "O", "O", "O", "O", "O", "O", "Si", "Si", "Si", "O", "O", "O", "O", "O", "O", "Si", "Si", "Si", "O", "O", "O", "O", "O", "O", "Si", "Si", "Si", "O", "O", "O", "Fe", "Fe", "Fe", "Fe", "Fe", "Fe", "Fe", "Fe", "Fe", "Fe", "Fe", "Fe", "Fe", "Fe", "Fe", "Fe", "Fe", "Fe", "Fe", "Fe", "Fe", "Fe", "Fe", "Fe", "Fe", "Fe", "Fe", "Fe", "Fe", "Fe", "Fe", "Fe", "Fe", "Fe", "Fe", "Fe", "Fe", "Fe", "Fe", "Fe", "Fe", "Fe", "Fe", "Fe", "Fe", "Fe", "Fe", "Fe"], "positions_angstrom": [[1.147, 1.602, 5.5], [1.147, 6.499, 5.5], [1.147, 11.396, 5.5], [1.541, 2.886, 6.191], [1.541, 7.783, 6.191], [1.541, 12.68, 6.191], [3.012, 3.51, 6.319], [3.012, 8.407, 6.319], [3.012, 13.304, 6.319], [0.602, 3.776, 7.143], [0.602, 8.673, 7.143], [0.602, 13.57, 7.143], [3.949, 3.969, 7.555], [3.949, 8.866, 7.555], [3.949, 13.763, 7.555], [3.718, 0.605, 7.981], [3.718, 5.502, 7.981], [3.718, 10.399, 7.981], [3.603, 3.058, 8.854], [3.603, 7.955, 8.854], [3.603, 12.852, 8.854], [3.369, 1.516, 9.265], [3.369, 6.412, 9.265], [3.369, 11.31, 9.265], [1.819, 1.313, 9.672], [1.819, 6.21, 9.672], [1.819, 11.106, 9.672], [4.269, 1.137, 10.552], [4.269, 6.034, 10.552], [4.269, 10.931, 10.552], [0.919, 0.921, 10.955], [0.919, 5.818, 10.955], [0.919, 10.715, 10.955], [1.147, 4.272, 11.356], [1.147, 9.169, 11.356], [1.147, 14.066, 11.356], [1.325, 1.817, 12.228], [1.269, 6.726, 12.244], [1.285, 11.627, 12.24], [1.518, 3.363, 12.642], [1.502, 8.271, 12.654], [1.548, 13.17, 12.638], [3.059, 3.641, 13.027], [3.045, 8.449, 13.088], [3.099, 13.353, 13.051], [0.6, 3.639, 13.939], [0.596, 8.71, 13.911], [0.656, 13.625, 13.902], [3.96, 3.934, 14.337], [3.951, 8.851, 14.365], [4.004, 13.769, 14.328], [3.656, 0.593, 14.755], [3.878, 5.484, 14.757], [3.585, 10.362, 14.809], [3.429, 3.038, 15.574], [3.711, 7.917, 15.654], [3.769, 12.825, 15.61], [3.179, 1.501, 16.003], [3.494, 6.374, 16.045], [3.995, 11.299, 16.064], [1.643, 1.186, 16.399], [1.951, 6.111, 16.419], [3.052, 11.094, 17.372], [4.082, 1.202, 17.329], [4.425, 5.985, 17.333], [5.513, 10.903, 16.458], [0.773, 0.806, 17.749], [1.135, 5.692, 17.769], [1.537, 10.493, 17.746], [1.246, 4.055, 18.004], [1.874, 8.892, 17.942], [0.682, 13.853, 18.0], [5.681, 23.328, 19.559], [6.608, 21.051, 19.89], [3.223, 23.346, 19.49], [4.133, 21.007, 19.556], [5.011, 18.432, 19.577], [6.03, 16.147, 19.906], [6.827, 13.688, 19.557], [7.454, 18.54, 19.532], [3.532, 16.121, 19.496], [4.37, 13.607, 19.557], [5.279, 25.879, 19.756], [7.698, 26.045, 19.689], [6.687, 24.661, 21.572], [7.499, 22.252, 21.656], [4.23, 24.637, 21.556], [5.02, 22.204, 21.624], [5.818, 19.736, 21.632], [6.74, 17.371, 21.678], [7.557, 14.881, 21.598], [3.384, 19.756, 21.587], [4.264, 17.308, 21.608], [5.09, 14.846, 21.628], [5.964, 12.444, 21.626], [3.512, 12.45, 21.621], [5.889, 23.445, 23.599], [6.705, 20.997, 23.599], [3.441, 23.445, 23.599], [4.257, 20.997, 23.599], [5.073, 18.548, 23.599], [5.889, 16.1, 23.599], [6.705, 13.652, 23.599], [7.521, 18.548, 23.599], [3.441, 16.1, 23.599], [4.257, 13.652, 23.599], [5.073, 25.894, 23.599], [7.521, 25.894, 23.599], [6.705, 24.67, 25.618], [7.521, 22.221, 25.618], [4.257, 24.67, 25.618], [5.073, 22.221, 25.618], [5.889, 19.773, 25.618], [6.705, 17.324, 25.618], [7.521, 14.876, 25.618], [3.441, 19.773, 25.618], [4.257, 17.324, 25.618], [5.073, 14.876, 25.618], [5.889, 12.427, 25.618], [3.441, 12.427, 25.618]]}, "notes_on_the_results": {"warnings": ["The film wasn't laid on the reconstruction whose surface energy is given, but on a costlier one. On the lower one its height, its structure and any barrier could differ a good deal."], "why_null": "Values of work_of_adhesion_J_per_m2, work_to_part_J_per_m2, work_to_part_before_sides_relax_J_per_m2, work_to_part_by_PET_MAD_J_per_m2, given_back_as_sides_relax_J_per_m2 and contact_angle_degrees that aren't known to be sound are left out."}, "run_times": ["search of a film's placings with PET-MAD (120 atoms): 133 s on 16 vCPUs (AMD EPYC).", "r²SCAN+rVV10 relaxation of a slab (120 atoms): 978 s on 60 vCPUs (Intel Xeon).", "r²SCAN+rVV10 relaxation of a slab, 5 runs (48 to 72 atoms): 35 to 570 s each on 16 vCPUs (AMD EPYC).", "r²SCAN+rVV10 levels of a slab (120 atoms): 100 s on 60 vCPUs (AMD EPYC)."]}